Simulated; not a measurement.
{"formula": "Ru2TiSn", "space_group": "Fm-3m", "property": "refractive index and optical absorption", "method": {"name": "r²SCAN by independent particles, moved to HSE06's gap, without excitons, local fields, phonons or spin–orbit coupling", "program": "dft", "known_error": "In our test on pyrite, in which so large a shift was set by d levels, this method put the edge of absorption over 1 eV too high."}, "notes": ["The onsets share the error of HSE06's gap. In our tests on 13 compounds of Ru, Rh or Os without moments, to which it gave under 2.3 eV, HSE06's gap was always wider than the measured one, by 0.35 eV on average.", "The remaining notes are on the crystal's structure and ground state.", "The ground state's two gaps alone don't show whether spin–orbit coupling has inverted the bands.", "In an intermetallic compound, boride, carbide or silicide of a transition metal, the gap in r²SCAN can be too wide as well as too narrow."], "caution": "Some of these results are doubtful; see the notes after them.", "values": {"refractive_index_at_long_wavelengths": 5.11, "electronic_permittivity": 26.1, "refractive_index_at_589_nm": 5.81, "abbe_number": null, "onset_of_direct_absorption_at_1_per_μm_eV": 0.71, "onset_above_band_gap_eV": 0.05, "onset_of_direct_absorption_at_10_per_μm_eV": 1.43, "direct_absorption_at_589_nm_per_μm": 29, "efficiency_of_an_ideal_solar_cell_0.5_μm_thick_by_direct_absorption_percent": 21.6}, "structure": {"cell": {"a": 6.252}, "sites": [["Ru", "8c", 0.25, 0.25, 0.25], ["Ti", "4a", 0, 0, 0], ["Sn", "4b", 0.5, 0.5, 0.5]], "relaxed_in": "r²SCAN", "starting_structure": "a calculated one from the Materials Cloud three-dimensional crystals database, as copied in the data set Massive Atomic Diversity"}, "ground_state": {"method": "r²SCAN", "program": "dft", "energy_above_hull_meV_per_atom": 0, "magnetic_order": "none"}, "notes_on_the_results": {"notes": ["The shift to HSE06's gap, of 0.49 eV, is probably set by d or f levels. It would then be false for the other transitions, and this spectrum far from the real one.", "Every transition is moved up by 0.49 eV, which makes the least direct gap 0.71 eV, as in HSE06. The band gap in HSE06 is 0.67 eV, and without phonons nothing is absorbed between the two.", "The transition across r²SCAN's least direct gap, at Γ, is allowed: its Kane energy 2|p|²/m is 2.0 eV, as a mean over polarisations. Several states lie at each end, and the Kane energy is summed over those at one end.", "Up to 8 eV, the mean ε₂, smoothed, has peaks of 30 at 2.8 eV and 36 at 3.5 eV.", "Light of 589 nm lies above the direct gap, so the index there is the real part of a complex one, which we haven't tested and which can change fast with the wavelength. The index doesn't rise from 656 nm to 486, where it is 6.05 and 5.61, so it has no Abbe number.", "Sunlight (AM1.5G) offers 61.1 mA/cm² above the band gap of 0.67 eV, of which a film 500 nm thick on a mirror, with no reflection at its front, absorbs 59.7. With only the radiative loss of a perfect absorber with that gap, a film's efficiency would be 21.6%. That is as uncertain as the absorption near the edge.", "The shift exceeds the gap that it corrects, so the strength of the absorption near the edge is uncertain."]}, "run_times": {"this_property": ["HSE06 single point (4 atoms, 6×6×6 k-mesh): 7 s on 16 vCPUs (AMD EPYC).", "HSE06 single point with band energies (4 atoms, 6×6×6 k-mesh, bands at 2 k-points): 13 s on 16 vCPUs (AMD EPYC).", "r²SCAN single point with independent-particle optics, 2 runs (4 atoms, 8×8×8 k-mesh): 5 s (1 k-point for the optics, 21 empty bands) and 28 s (29 empty bands) on 4 vCPUs (Intel Xeon).", "Together these used 7.5 vCPU-minutes."]}}